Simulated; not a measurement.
{"formula": "Y2W2O7", "space_group": "C2/m", "property": "refractive index and optical absorption", "method": {"name": "r²SCAN+U by independent particles, moved to HSE06's gap, without excitons, local fields, phonons or spin–orbit coupling", "program": "dft", "known_error": "We have no test on magnets, and in our tests on 54 other crystals with direct gaps over 1.2 eV, it missed the refractive index measured below the gap by 3% on average."}, "notes": ["Those differ slightly, which adds to the error of any difference between the runs, and can by itself fail a check.", "In a magnet one shift for all transitions is crude, and those within an ion's own shell, which colour many such crystals, are missing. Its magnetic order, with its orbitals, has less symmetry than the given structure, and so adds to any difference between polarisations. Domains, or warmth, would average that part out. If p, d or f levels of W form a band edge, spin–orbit coupling mixes them, which can brighten a weak or forbidden transition, though not one that parity forbids, and can shrink the spread between polarisations.", "Spin–orbit coupling, which is left out, may change the gap and this spectrum.", "The onsets share the error of HSE06's gap. In our one test on a magnet of a 4d or 5d metal HSE06's gap was about 2 eV wider than the measured one, and in 44 magnetic insulators of 3d metals it missed by 0.7 eV on average.", "The remaining notes are on the crystal's structure and ground state.", "The gap in r²SCAN+U may be too narrow, but a U on Mo or W can also open a gap in a crystal that is really a metal.", "The magnetic orders were compared without spin–orbit coupling, which is strong on W, and can change which is lowest.", "r²SCAN+U can choose the wrong magnetic order, or give one to a crystal that really has none."], "caution": "Some of these results are doubtful; see the notes after them.", "structure": {"cell": {"a": 12.416, "b": 7.274, "c": 7.307, "beta": 123.97}, "sites": [["Y", "2a", 0, 0, 0], ["Y", "2c", 0, 0, 0.5], ["Y", "4e", 0.25, 0.25, 0], ["W", "2b", 0, 0.5, 0], ["W", "2d", 0, 0.5, 0.5], ["W", "4f", 0.25, 0.25, 0.5], ["O", "4i", 0.1243, 0, 0.8749], ["O", "4i", 0.1628, 0, 0.3929], ["O", "4i", 0.4094, 0, 0.1522], ["O", "8j", 0.1199, 0.2929, 0.1621], ["O", "8j", 0.1309, 0.2753, 0.6039]], "relaxed_in": "r²SCAN+U (U = 3 eV on W)", "starting_structure": "a calculated one from the Alexandria database"}, "values": {"refractive_index_at_long_wavelengths": 2.35, "electronic_permittivity": 5.5, "refractive_index_at_589_nm": 2.19, "refractive_index_at_589_nm_by_polarisation": {"perpendicular to the bc plane": 2.05, "along b": 2.17, "along c": 2.34}, "birefringence_at_long_wavelengths": 0.059, "birefringence_at_589_nm": 0.292, "abbe_number": null, "onset_of_direct_absorption_at_1_per_μm_eV": 1.19, "onset_above_band_gap_eV": 0.21, "onset_of_direct_absorption_at_10_per_μm_eV": 4.15, "direct_absorption_at_589_nm_per_μm": 8.5, "efficiency_of_an_ideal_solar_cell_0.5_μm_thick_by_direct_absorption_percent": 25.0}, "ground_state": {"method": "r²SCAN+U", "program": "dft", "energy_above_hull_meV_per_atom": 52, "magnetic_order": "antiferromagnetic", "kind_of_order_is_decided_in_this_method": false}, "notes_on_the_results": {"notes": ["Every transition is moved down by 0.34 eV, which makes the least direct gap 1.16 eV, as in HSE06. The band gap in HSE06 is 0.98 eV, and without phonons nothing is absorbed between the two.", "The transition across r²SCAN+U's least direct gap is weak: its Kane energy 2|p|²/m is 0.15 eV, as a mean over polarisations. No transition at that point up to 3.0 eV higher has a mean Kane energy of 1 eV.", "Some polarisation reaches 1 per μm at 1.16 eV, and at 1.36 eV all of them do, a spread of 0.20 eV. The first polarisation lies nearly perpendicular to the ab plane and the last at 9° from a, 71° apart.", "Up to 8 eV, the mean ε₂, smoothed, has a peak of 1.8 at 1.5 eV.", "Light of 589 nm lies above the direct gap, so the index there is the real part of a complex one, which we haven't tested and which can change fast with the wavelength. The mean index doesn't rise from 656 nm to 486, where it is 2.19 and 2.16, so it has no Abbe number.", "Sunlight (AM1.5G) offers 49.3 mA/cm² above the band gap of 0.98 eV, of which a film 500 nm thick on a mirror, with no reflection at its front, absorbs 39.5 by direct transitions. With only the radiative loss of a perfect absorber with that gap, a film's efficiency would be 25.0%.", "HSE06 can hold up moments and open a false gap in a compound of a 4d or 5d metal that is really a metal, as many ruthenates and molybdates are.", "The remaining notes are on the crystal's structure and ground state.", "One compound that might be among its lowest competing phases, W₈O₂₁ (from the Materials Project, space group Pbam, with 116 atoms in its primitive cell), went uncalculated, so the energy above the hull may be too low.", "Another structure of this formula, one from the Materials Project in space group I4_1/a, lies 5 meV per atom below the crystal.", "The lowest calculated mixture of competing phases rests on the fitted energy of W, with which that metal's compounds are usually off by 0.1 eV for each of its atoms, and seldom by over 0.3. Alloys and other metal-rich compounds of W are left out in r²SCAN+U, and one of them might lower the mixture.", "The magnetic order is undecided, since the lowest states are too close to rank with confidence.", "In its magnetic order, a distortion shifts atoms by up to 0.05 Å, which is averaged out in the structure that is given.", "The ground state's band edges weren't searched for again with spin–orbit coupling, so its gap with that may be too wide."]}, "run_times": {"this_property": ["HSE06 single point with band energies (44 atoms, 15 k-points, bands at 5 k-points, spin-polarised): 2.3 min on 32 vCPUs (AMD EPYC).", "PBEsol+U single point, 2 runs (44 atoms, 4 k-points, spin-polarised): 17 to 34 s each on 4 vCPUs (Intel Xeon 6975P-C).", "PBEsol+U search for the lowest filling of the orbitals (44 atoms, 4 k-points, spin-polarised, light settings): 4.2 min on 4 vCPUs (Intel Xeon 6975P-C).", "HSE06 single point with band energies (44 atoms, 15 k-points, bands at 5 k-points, spin-polarised): 14 min on 32 vCPUs (Intel Xeon).", "r²SCAN+U single point with independent-particle optics, 2 runs (44 atoms, 72 k-points, spin-polarised): 3.8 min (1 k-point for the optics, 135 empty bands) and 77 min (202 empty bands) on 16 vCPUs (AMD EPYC).", "Together these used 30 vCPU-hours."]}}